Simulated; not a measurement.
{"formula": "C7H14BrNO", "space_group": "P-1", "property": "spin–orbit splittings at the band edges", "method": {"name": "r²SCAN with spin–orbit coupling", "program": "dft", "known_error": "In our tests on 11 semiconductors with no atom heavier than tellurium, r²SCAN's split-off energies were typically 5% under the measured ones (in Carrier and Wei, arXiv:cond-mat/0403409), while its gaps are usually too narrow, and its spin splittings have had only one test against measurement (Sakano et al., arXiv:1205.3005)."}, "notes": ["The bands, and so the gap, were made self-consistent with spin–orbit coupling, with no atom moved.", "The crystal has an inversion, which with time reversal keeps every level twofold, so no band's spins are split.", "Coordinates of k are in the reciprocal axes of the conventional cell.", "The remaining notes are on the crystal's structure and ground state.", "In a crystal of molecules, the gap in r²SCAN+rVV10 was typically 35 to 45% narrower than by G₀W₀ in our tests."], "structure": {"cell": {"a": 7.273, "b": 7.72, "c": 8.375, "alpha": 67.62, "beta": 84.84, "gamma": 88.44}, "sites": [["C", "2i", 0.1623, 0.2636, 0.4588], ["C", "2i", 0.1889, 0.1025, 0.2504], ["C", "2i", 0.2161, 0.1303, 0.9433], ["C", "2i", 0.2209, 0.4487, 0.1494], ["C", "2i", 0.2344, 0.4285, 0.4914], ["C", "2i", 0.2912, 0.6042, 0.1962], ["C", "2i", 0.2927, 0.0985, 0.09], ["H", "2i", 0.0135, 0.2725, 0.4479], ["H", "2i", 0.0406, 0.1193, 0.2378], ["H", "2i", 0.0706, 0.1635, 0.9316], ["H", "2i", 0.0721, 0.4595, 0.1369], ["H", "2i", 0.1642, 0.4341, 0.6098], ["H", "2i", 0.1961, 0.1304, 0.5597], ["H", "2i", 0.2151, 0.9764, 0.3633], ["H", "2i", 0.2632, 0.7386, 0.095], ["H", "2i", 0.2953, 0.1202, 0.8311], ["H", "2i", 0.2924, 0.4508, 0.0288], ["H", "2i", 0.3833, 0.4125, 0.5066], ["H", "2i", 0.3958, 0.25, 0.3005], ["H", "2i", 0.4412, 0.591, 0.2057], ["H", "2i", 0.4392, 0.0678, 0.0985], ["O", "2i", 0.201, 0.6017, 0.3548], ["N", "2i", 0.2521, 0.2644, 0.2906], ["Br", "2i", 0.3077, 0.7666, 0.7107]], "relaxed_in": "r²SCAN+rVV10", "starting_structure": "a measured one from the Crystallography Open Database"}, "values": {"r²SCAN_gap_without_the_coupling_eV": 4.24, "r²SCAN_gap_with_the_coupling_eV": 4.14, "valence_top_at": "zone-boundary point k = (0.5, 0, 0)", "conduction_bottom_at": "near k = (0.04, 0.42, −0.13)", "valence_spin_splitting_meV": 0, "valence_spin_splitting_coefficient_α_eV_Å": 0, "conduction_spin_splitting_meV": 0, "conduction_spin_splitting_coefficient_α_eV_Å": 0}, "ground_state": {"method": "r²SCAN+rVV10", "program": "dft", "energy_above_hull_meV_per_atom": 183, "magnetic_order": "none"}, "notes_on_the_results": {"notes": ["Without the coupling, neither edge is a threefold level that lies clear of the other bands, so no split-off energy is given.", "The remaining notes are on the crystal's structure and ground state.", "Its volume ends 8% smaller than in the measured structure from which it began. The calculation leaves out thermal and zero-point expansion."]}, "run_times": {"this_property": ["r²SCAN single point, 2 runs (48 atoms): 7 s (24 k-points) and 13 s (96 k-points) on 16 vCPUs (AMD EPYC).", "r²SCAN single point with band energies, 3 runs (48 atoms, 24 k-points): from 9 s (bands at 15 k-points) to 16 s (bands at 106 k-points) on 16 vCPUs (AMD EPYC), summing to 38 s.", "r²SCAN+SOC single point with band energies (48 atoms, 24 k-points, with a search for the band edges over many further k-points): 22 s on 16 vCPUs (AMD EPYC).", "Together these used 21 vCPU-minutes."]}}